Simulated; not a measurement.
{"formula": "Ti5O9", "space_group": "P-1", "property": "magnetic ground state among collinear orders", "method": {"name": "r²SCAN", "program": "dft", "known_error": "On oxides and halides that come out as metals without a U in our tests, it told rightly whether a magnet has a net moment or is an antiferromagnet in 25 of 44, and gave moments to 32 of 38 that have no magnetic order."}, "notes": ["The moments are spins alone, and a site's is that within a sphere whose radius is about 0.4 of its atom's shortest bond.", "A label such as Ti4 counts that element's sites, in the structure's order.", "The polarisation is averaged over about 0.1 eV.", "A measured crystal that otherwise matches it is reported with a distortion to a lower symmetry, which the calculated one lacks.", "Without a U, r²SCAN can turn an insulating oxide or halide with moments into a metal.", "r²SCAN can give a metal moments that are too large, or that the real one lacks, and can choose the wrong order."], "caution": "Some of these results are doubtful; see the notes after them.", "values": {"magnetic_order": "ferromagnetic", "kind_of_order_is_decided_in_this_method": false, "net_moment_μB_per_formula_unit": 2.0, "magnetisation_T": 0.16, "site_moments_μB": {"Ti4": 0.32, "Ti3": 0.16, "Ti5": 0.27, "Ti6": 0.33, "Ti1": 0.24, "Ti2": 0.42}, "spin_polarisation_at_fermi_level_percent": 96, "whole_band_gap_of_the_insulating_spin_eV": 3.42, "list_of_orders": [{"order": "spins opposed in none of the Ti1–Ti6 pairs at 2.93 Å, all of the Ti4–Ti6 pairs at 3.15 Å, none of the Ti2–Ti4 pairs at 3.45 Å, none of the Ti2–Ti6 pairs at 3.54 Å, none of the Ti5–Ti6 pairs at 3.55 Å, none of the Ti1–Ti2 pairs at 3.56 Å and none of the Ti4–Ti5 pairs at 3.57 Å (0.3 μB on only 4/5 of the Ti)", "energy_meV_per_magnetic_atom": -0.4}, {"order": "parallel spins", "energy_meV_per_magnetic_atom": 0}, {"order": "spins opposed in half of the Ti1–Ti6 pairs at 2.93 Å, all of the Ti4–Ti6 pairs at 3.15 Å, half of the Ti2–Ti4 pairs at 3.45 Å, half of the Ti2–Ti6 pairs at 3.54 Å, half of the Ti5–Ti6 pairs at 3.55 Å, none of the Ti1–Ti2 pairs at 3.56 Å and half of the Ti4–Ti5 pairs at 3.57 Å (0.3 μB on only 4/5 of the Ti)", "energy_meV_per_magnetic_atom": 2.9}]}, "structure": {"cell": {"a": 5.576, "b": 7.116, "c": 8.474, "alpha": 69.7, "beta": 75.43, "gamma": 71.39}, "sites": [["Ti", "1a", 0, 0, 0], ["Ti", "1c", 0, 0.5, 0], ["Ti", "2i", 0.2705, 0.1742, 0.5763], ["Ti", "2i", 0.2836, 0.6705, 0.5828], ["Ti", "2i", 0.3463, 0.1549, 0.204], ["Ti", "2i", 0.3505, 0.6545, 0.2068], ["O", "2i", 0.0169, 0.6922, 0.7607], ["O", "2i", 0.0719, 0.6965, 0.4193], ["O", "2i", 0.0826, 0.6974, 0.0804], ["O", "2i", 0.2593, 0.9621, 0.1365], ["O", "2i", 0.2837, 0.9887, 0.7957], ["O", "2i", 0.3121, 0.9696, 0.4581], ["O", "2i", 0.3753, 0.3513, 0.9798], ["O", "2i", 0.4075, 0.3453, 0.3253], ["O", "2i", 0.4149, 0.3649, 0.6323]], "relaxed_in": "r²SCAN", "starting_structure": "a measured one from the Crystallography Open Database"}, "ground_state": {"method": "r²SCAN", "program": "dft", "energy_above_hull_meV_per_atom": 0}, "notes_on_the_results": {"notes": ["By their coarse meshes of k-points, the list's energies can be several meV off.", "The crystal's relaxation began in space group P1 with 28 atoms in the primitive cell, and ended within 0.03 Å of the higher symmetry of space group P-1.", "The magnetic order is undecided, since the lowest states are too close to rank with confidence. One of them has opposed spins and no net moment, and the values are for another.", "No state is clearly lower than this one, of those found from 68 collinear starts. The list's distances and energies, per magnetic atom, are from rougher runs with fewer k-points, on the structure relaxed from parallel spins. With the two compared states relaxed and with the full k-points, the best other state lies 0.7 meV per magnetic atom lower. That is so slight that parallel spins are shown by convention. The list leaves out further states, from +5.8 up. The atoms that count as magnetic here are 4/5 of the Ti.", "The ground state's Fermi level lies about 0.7 eV above a gap of about 2.6 eV, with 4 electrons between them for every 28 atoms. It is a half-metal, with its gap in the minority spin."]}}